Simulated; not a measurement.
{"material": "amorphous Hf₅₀Ti₅₀ oxide", "family": "amorphous high-κ oxides", "design": {"base": "Ti", "second": "Hf", "second_percent": 50, "third": null, "third_percent": 0, "fourth": null, "fourth_percent": 0, "nitrogen": 0}, "nominal_atomic_percent": {"Hf": 16.67, "O": 66.67, "Ti": 16.67}, "method": "One cell of this glass, which learned potentials quenched from the melt and DFT then relaxed. One cell's values scatter about the glass's. Springs kept the hot anions from pairing. So fast a quench leaves more disorder than a real glass has, and the composition may really crystallise or unmix. VASP then calculated the cells in r²SCAN+rVV10 at one k-point, without spin. A cell counts as relaxed if no force is over 0.15 eV/Å. A learned potential proposes how the ions follow a strain or a field, and directions in which it slides are pinned. That can leave one cell's modulus a fifth too high. The moduli are Voigt's averages, an upper bound. Neighbours are counted within 1.32 times the cation's usual distance to its three nearest anions, and their means are over the cations. The mean bond length averages each kind of bond's median. The formation energy is from the elements' crystals and molecules, whose runs had their own cutoff and k-meshes, with no correction. The electrons' responses are plain r²SCAN's. The spectrum is of independent electrons on a finer mesh, with the empty bands raised by HSE06's shift. Tauc's line is fitted where α is 30,000 to 200,000 per cm, and no gap is given where it ends well below the cells' lowest transitions. The index is at 633 nm, from ε∞ in a finite field, with that spectrum's dispersion.", "check_against_measurements": {"summary": "Against measurements on dense films and bulk glasses of oxides and oxynitrides, this method's mean error, and its root-mean-square error in a change, were: density 1% low and 5% (45 cases); Young's modulus 18% low and 21% (29 cases); index 1% high and 3% (34 cases); dielectric constant κ 3% low and 37% (76 cases); Tauc gap 13% low and 23% (31 cases, and 1 with no value). Over amorphous materials of all sorts, they were 1% high and 2% for 50 bond lengths, and 1% high and 13% for 53 coordination numbers. No formation energy or thermal conductivity was compared.", "properties": {"density": {"bar": "met", "least_change_taken_as_resolved": "12%"}, "Young's modulus": {"bar": "missed, with an error in a change of 21% (23% among films), against a bar of 11% and 64% for predicting no change", "least_change_taken_as_resolved": "26%"}, "refractive index": {"bar": "missed, with an error in a change of 4.1% among films, against a bar of 3.5% and 19% for predicting no change", "least_change_taken_as_resolved": "7%"}, "dielectric constant κ": {"bar": "missed, with an error in a change of 37% (45% among films), against a bar of 15% and 90% for predicting no change", "least_change_taken_as_resolved": "57%"}, "Tauc gap": {"bar": "missed, with an error in a change of 23%, against a bar of 9% and 39% for predicting no change", "least_change_taken_as_resolved": "26%"}, "mean bond length": {"bar": "missed, with an error in a change of 2.7% among films, against a bar of 2% and 22% for predicting no change", "least_change_taken_as_resolved": "4%"}, "mean coordination number": {"bar": "missed, with an error in a change of 13% (15% among films), against a bar of 10% and 69% for predicting no change", "least_change_taken_as_resolved": "17%"}}}, "atoms_in_the_cell": {"Hf": 17, "O": 68, "Ti": 17}, "density_g_per_cm3": 6.868, "youngs_modulus_gpa": 119.637, "mean_coordination": 6.235, "mean_bond_length_angstrom": 2.039, "formation_energy_ev_per_atom": -3.501, "bulk_modulus_gpa": 127.868, "shear_modulus_gpa": 44.506, "failures": [], "structure_from_the_learned_potential": {"cubic_cell_side_angstrom": 10.606, "positions_angstrom": {"Hf": [[10.1, 1.03, 7.661], [9.823, 6.757, 10.593], [4.666, 3.422, 9.929], [3.967, 1.089, 1.536], [7.487, 2.799, 6.917], [7.755, 9.562, 5.771], [3.904, 5.906, 2.106], [2.246, 8.76, 0.689], [4.93, 8.238, 9.083], [5.105, 0.71, 7.952], [1.499, 4.331, 0.503], [8.069, 6.249, 5.445], [5.008, 7.445, 5.705], [8.992, 1.747, 3.843], [9.78, 4.854, 7.94], [0.712, 9.218, 4.248], [5.837, 1.161, 4.486]], "O": [[2.2, 1.7, 2.629], [1.085, 9.66, 2.244], [9.367, 0.514, 9.679], [6.097, 5.802, 5.087], [3.118, 8.961, 9.459], [2.48, 3.455, 5.272], [0.365, 5.063, 9.631], [3.425, 6.256, 6.052], [7.731, 0.167, 4.148], [4.377, 2.064, 3.389], [0.384, 2.683, 0.933], [8.666, 9.969, 7.626], [5.96, 5.403, 2.031], [3.324, 3.052, 8.313], [1.701, 7.482, 4.499], [7.402, 4.895, 7.234], [6.021, 2.5, 8.364], [4.283, 1.483, 6.047], [6.188, 9.803, 8.774], [8.589, 5.732, 9.33], [6.967, 7.807, 6.509], [6.592, 8.285, 1.961], [6.039, 5.003, 9.967], [1.357, 7.743, 7.253], [1.895, 0.286, 0.397], [5.462, 2.53, 0.96], [10.539, 3.028, 3.81], [9.276, 4.113, 6.02], [0.88, 7.746, 10.437], [9.82, 9.128, 5.644], [5.52, 9.537, 4.738], [9.58, 6.673, 6.846], [0.661, 5.355, 4.608], [6.621, 0.691, 6.491], [9.246, 1.228, 1.763], [2.112, 9.855, 5.584], [8.962, 1.593, 5.996], [4.347, 1.023, 9.917], [4.534, 7.454, 3.599], [0.723, 2.013, 9.103], [4.647, 7.33, 0.554], [1.012, 4.801, 7.022], [7.199, 2.511, 3.057], [8.282, 6.505, 1.422], [6.849, 7.569, 9.765], [0.134, 5.591, 1.497], [9.339, 8.183, 9.083], [10.23, 7.696, 3.076], [2.313, 7.151, 2.017], [9.088, 2.86, 8.385], [6.423, 3.079, 5.242], [10.589, 0.491, 3.811], [3.766, 9.676, 1.927], [4.268, 8.952, 7.139], [5.18, 6.629, 7.932], [0.911, 2.002, 6.474], [4.37, 4.558, 3.614], [7.16, 0.133, 0.289], [2.901, 0.604, 7.878], [8.072, 5.042, 3.819], [5.763, 0.346, 2.473], [2.886, 2.666, 0.283], [0.662, 9.996, 7.938], [7.957, 7.945, 4.245], [3.49, 4.969, 0.248], [2.196, 4.632, 2.493], [7.993, 2.874, 0.228], [8.951, 8.871, 0.806]], "Ti": [[9.592, 2.194, 10.418], [0.898, 6.331, 3.041], [2.348, 1.358, 9.589], [10.124, 8.474, 7.504], [3.021, 3.302, 3.586], [0.651, 0.883, 2.061], [7.123, 1.659, 1.3], [6.415, 6.712, 0.83], [0.368, 3.63, 5.419], [8.478, 8.044, 2.376], [1.686, 6.306, 6.047], [2.791, 2.289, 6.745], [5.217, 9.06, 2.929], [6.42, 4.422, 3.751], [8.096, 9.687, 9.748], [6.784, 5.929, 8.64], [2.394, 9.387, 7.262]]}}, "structure_relaxed_by_dft": {"cubic_cell_side_angstrom": 10.607, "positions_angstrom": {"Hf": [[10.103, 1.031, 7.659], [9.82, 6.75, 10.601], [4.67, 3.414, 9.924], [3.961, 1.092, 1.532], [7.477, 2.804, 6.916], [7.747, 9.572, 5.778], [3.907, 5.908, 2.111], [2.236, 8.766, 0.7], [4.929, 8.237, 9.095], [5.111, 0.705, 7.953], [1.501, 4.323, 0.51], [8.072, 6.25, 5.446], [5.018, 7.461, 5.701], [8.979, 1.757, 3.854], [9.782, 4.852, 7.944], [0.7, 9.224, 4.25], [5.831, 1.16, 4.487]], "O": [[2.182, 1.712, 2.603], [1.092, 9.656, 2.26], [9.384, 0.52, 9.68], [6.1, 5.8, 5.08], [3.125, 8.982, 9.471], [2.479, 3.455, 5.271], [0.357, 5.059, 9.639], [3.427, 6.272, 6.04], [7.734, 0.175, 4.156], [4.351, 2.033, 3.4], [0.364, 2.695, 0.923], [8.667, 9.978, 7.642], [5.971, 5.403, 2.04], [3.343, 3.057, 8.302], [1.678, 7.482, 4.503], [7.412, 4.904, 7.228], [6.022, 2.503, 8.369], [4.304, 1.494, 6.054], [6.198, 9.798, 8.778], [8.588, 5.739, 9.325], [6.97, 7.806, 6.506], [6.588, 8.286, 1.956], [6.042, 4.997, 9.979], [1.369, 7.751, 7.258], [1.885, 0.285, 0.412], [5.449, 2.526, 0.965], [10.548, 3.018, 3.814], [9.274, 4.103, 6.028], [0.874, 7.747, 10.44], [9.818, 9.148, 5.66], [5.529, 9.526, 4.742], [9.596, 6.676, 6.838], [0.669, 5.342, 4.612], [6.626, 0.693, 6.494], [9.24, 1.228, 1.778], [2.123, 9.858, 5.572], [8.965, 1.593, 5.998], [4.348, 1.022, 9.912], [4.542, 7.447, 3.6], [0.74, 2.002, 9.102], [4.653, 7.323, 0.563], [1.011, 4.803, 7.025], [7.188, 2.508, 3.056], [8.285, 6.519, 1.428], [6.844, 7.559, 9.769], [0.135, 5.601, 1.496], [9.33, 8.185, 9.083], [10.222, 7.702, 3.074], [2.312, 7.148, 2.019], [9.096, 2.854, 8.384], [6.434, 3.074, 5.238], [10.568, 0.484, 3.804], [3.776, 9.676, 1.904], [4.278, 8.955, 7.146], [5.188, 6.63, 7.934], [0.919, 2.003, 6.48], [4.371, 4.529, 3.598], [7.17, 0.146, 0.282], [2.916, 0.604, 7.871], [8.089, 5.044, 3.82], [5.769, 0.345, 2.476], [2.883, 2.652, 0.265], [0.667, 9.997, 7.937], [7.963, 7.953, 4.25], [3.491, 4.96, 0.257], [2.191, 4.636, 2.491], [7.984, 2.881, 0.228], [8.947, 8.888, 0.803]], "Ti": [[9.584, 2.211, 10.401], [0.892, 6.328, 3.043], [2.349, 1.326, 9.589], [10.129, 8.473, 7.506], [3.006, 3.294, 3.578], [0.627, 0.881, 2.056], [7.116, 1.658, 1.299], [6.42, 6.696, 0.823], [0.368, 3.626, 5.424], [8.476, 8.066, 2.376], [1.687, 6.313, 6.05], [2.806, 2.294, 6.744], [5.221, 9.064, 2.918], [6.423, 4.437, 3.75], [8.099, 9.687, 9.73], [6.781, 5.919, 8.641], [2.399, 9.398, 7.258]]}}, "run_times": ["melt and quench on the learned potential PET-MAD-S 1.6, 6 runs (102 atoms): 5,687 to 14,822 s each on 4 vCPUs (Intel Xeon).", "r²SCAN+rVV10 relaxation in VASP, 6 runs (102 atoms): 399 to 1,999 s each on 16 vCPUs (AMD EPYC, Intel Xeon).", "r²SCAN response to a field in VASP, 4 runs (102 atoms): 1,159 to 2,016 s each on 16 vCPUs (AMD EPYC, Intel Xeon).", "r²SCAN+rVV10 force constants in VASP, 4 runs (102 atoms): 757 to 1,000 s each on 16 vCPUs (AMD EPYC, Intel Xeon).", "r²SCAN+rVV10 elastic constants in VASP, 6 runs (102 atoms): 985 to 2,666 s each on 16 vCPUs (AMD EPYC, Intel Xeon).", "HSE06 levels in VASP, 4 runs (102 atoms): 201 to 255 s each on 16 vCPUs (AMD EPYC, Intel Xeon).", "r²SCAN optical spectrum in VASP, 4 runs (102 atoms): 689 to 934 s each on 16 vCPUs (AMD EPYC, Intel Xeon)."]}